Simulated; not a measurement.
{"formula": "LaHf2Sn", "space_group": "Cmcm", "property": "Mössbauer parameters", "of": {"nucleus": "119Sn"}, "method": {"name": "r²SCAN", "program": "dft", "known_error": "In our tests its isomer shifts missed 27 measured ones by 0.12 mm/s on average, and its splittings were typically a quarter off, and too large for tin(II)."}, "notes": ["The parameters are for atoms at rest. Velocities are for the γ ray of 23.87 keV. The splitting has the sign of eQVzz, for the excited level's tabulated quadrupole moment Q of −132 mb (Stone, IAEA, INDC(NDS)-0833, 2021).", "The hyperfine field rests on the calculated magnetic order, leaves out its orbital and dipolar parts, and isn't given as a value. At Sb in Pd₂MnSb it was 15% too large (Phys. Rev. C 13, OSTI 7362589).", "The isomer shift is against CaSnO₃ or SnO₂, from the density at the nucleus by a straight line that is fitted to the measured shifts of 27 sites. How well it ranks similar crystals hasn't been tested.", "Spin–orbit coupling is left out, which can move the gradients at and beside Hf and Sn. In our tests it moved some heavy elements' by next to nothing, and Bi's in Bi₂Se₃ by over half.", "The gradients are those of the magnetic state, whose order, uneven filling of the orbitals or slight distortion can give a site a gradient or an asymmetry that the structure's symmetry forbids.", "The remaining notes are on the crystal's structure and ground state.", "r²SCAN can give a metal moments that are too large, or that the real one lacks, and can choose the wrong order."], "caution": "The crystal's structure or ground state is in some doubt; see the notes after the results.", "values": {"sites": {"Sn": {"isomer_shift_mm_per_s": 1.79, "quadrupole_splitting_mm_per_s": -0.13, "Vzz_1e21_V_per_m2": 1.52, "asymmetry": 0.04, "Vzz_axis": "along b", "contact_hyperfine_field_T": null}}}, "structure": {"cell": {"a": 4.476, "b": 21.922, "c": 4.475}, "sites": [["La", "4c", 0, 0.1919, 0.25], ["Hf", "4c", 0, 0.5481, 0.25], ["Hf", "4c", 0, 0.9529, 0.25], ["Sn", "4c", 0, 0.352, 0.25]], "relaxed_in": "r²SCAN", "starting_structure": "a guess, made by putting other elements into another crystal's structure, and relaxing or resizing it with learned potentials"}, "ground_state": {"method": "r²SCAN", "program": "dft", "energy_above_hull_meV_per_atom": 0, "magnetic_order": "antiferromagnetic", "kind_of_order_is_decided_in_this_method": false}, "notes_on_the_results": {"notes": ["At Sn, a coarser mesh of k-points changes the quadrupole splitting by 0.01 mm/s.", "At Sn the calculation gives a contact hyperfine field of size 5.2 T.", "By Löwdin's projections, Sn's valence shell holds 1.36 s and 3.26 p electrons, of which the p orbital along the axis of Vzz holds 1.11 electrons, and the two across it 1.08 each on average. These counts move charge from anions to cations, so they compare only between sites with like neighbours, and to about 0.03 electron. In our tests an imbalance of under 0.2 electron followed the gradient poorly. In a few test crystals an s electron was worth about +3.6 mm/s of shift, and a p electron −0.4.", "The remaining notes are on the crystal's structure and ground state.", "The magnetic order is undecided, since the lowest states are too close to rank with confidence."]}, "run_times": {"this_property": ["r²SCAN single point with electric field gradients, 2 runs (16 atoms, spin-polarised): 88 s (216 k-points) and 2.6 min (392 k-points) on 16 vCPUs (AMD EPYC).", "r²SCAN single point (16 atoms, 216 k-points, spin-polarised): 2.0 min on 16 vCPUs (AMD EPYC).", "Together these used 97 vCPU-minutes."]}}